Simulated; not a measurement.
{"formula": "Na2BaAg2Sb2", "space_group": "R-3m", "property": "Bader charges", "method": {"name": "r²SCAN+rVV10, with Bader's analysis of the density", "program": "our DFT code", "known_error": "In our tests on over 100 crystals, our DFT code's and VASP's mean charges of an element differed by 0.01 e in the median, and by about 0.3 e at most, in perchlorates, where our DFT code's match a calculation with all the electrons."}, "notes": ["A Bader charge is not an oxidation state: in a salt it's usually smaller, and in an alloy it also counts how the atoms share the space.", "Our own script averages the atoms' charges, and gives any maximum of the density on a bond between two like atoms of a non-metal or metalloid to those atoms.", "The values leave out spin–orbit coupling."], "caution": "The crystal's structure or ground state is in some doubt; see the notes after the results.", "values": {"mean_charges_e": {"Na": 0.8, "Ba": 1.33, "Ag": -0.35, "Sb": -1.11}, "mean_basin_volumes_Å3": {"Na": 10.3, "Ba": 28.5, "Ag": 29.0, "Sb": 42.4}}, "structure": {"cell": {"a": 4.862, "c": 28.078}, "sites": [["Na", "6c", 0, 0, 0.137], ["Ba", "3a", 0, 0, 0], ["Ag", "6c", 0, 0, 0.4186], ["Sb", "6c", 0, 0, 0.2523]], "relaxed_in": "r²SCAN+rVV10", "starting_structure": "a calculated one from the Alexandria database"}, "ground_state": {"method": "r²SCAN+rVV10", "program": "our DFT code", "energy_above_hull_meV_per_atom": 5, "magnetic_order": "none"}, "notes_on_the_results": {"notes": ["The remaining notes are on the crystal's structure and ground state.", "In r²SCAN+rVV10, a gap as narrow as this crystal's is often half the real one, or less."]}, "run_times": {"this_property": ["Our DFT code, r²SCAN+rVV10 single point with Bader charges (7 atoms, 500 k-points): 39 s on 4 vCPUs (Intel Xeon)."]}}